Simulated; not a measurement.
{"formula": "BiSnBS4", "space_group": "P2_1", "property": "phonon spectrum", "method": {"name": "harmonic phonons by finite displacements in r²SCAN+rVV10", "program": "The DFT code for the forces and phonopy 4.13 for the dynamical matrices, with our own scripts for the force constants, their interpolation and the sums", "known_error": "In our tests of r²SCAN on insulators without moments, the highest optical frequency at Γ, without any longitudinal shift, was typically 1.3% from the measured one (91 crystals) and the entropy at 298 K 1.2% (62), with nine in ten within about 6 and 4%, but one soft polar mode was 30% too low. Those tests had phonopy's usual interpolation, and not this one, which hasn't been tested against measurement. It's least sure for the softest sound waves, which it can make too stiff or too soft, and so for the displacements, above all in layers, chains or molecules."}, "notes": ["The force constants are from frozen waves at 8 distinct wavevectors, on a superlattice that is at least 11 Å across. One further wave was calculated apart, and the interpolation doesn't use it.", "The LO–TO splitting is from Born charges and ε∞ found by perturbation theory with r²SCAN.", "The optical frequencies at Γ are without the shift of the longitudinal modes.", "The sums over the modes are given whether or not the crystal survives to each temperature, and leave out anharmonicity and thermal expansion.", "An instability between the calculated wavevectors could be missed, as could a weak one to a uniform strain.", "The Debye temperature is that of a Debye spectrum with the same mean frequency, and can lie far from the usual one, which rests on the sound waves.", "Wavevectors q are in the reciprocal axes of the conventional cell.", "The vibrations are calculated without spin–orbit coupling, which can shift them with such heavy atoms.", "The remaining notes are on the crystal's structure and ground state.", "Without spin–orbit coupling, the gap in r²SCAN+rVV10 of a compound of Pb, Bi or Po can be far wider than the real one, as it is in PbTe and Bi₂Te₃.", "With spin–orbit coupling a gap in r²SCAN+rVV10 is usually too narrow, so it needn't be nearer the real one than the gap without."], "caution": "Some of these results are doubtful; see the notes after them.", "values": {"has_imaginary_modes": false, "highest_frequency_cm-1": 899, "optical_frequencies_at_gamma_cm-1": [33, 39, 49, 58, 63, 73, 75, 81, 84, 90, 96, 102, 109, 122, 131, 145, 148, 188, 196, 196, 209, 220, 223, 225, 247, 272, 279, 283, 287, 347, 352, 427, 428, 466, 467, 859, 867, 881, 889], "highest_longitudinal_frequency_at_gamma_cm-1": 899, "frequencies_at_zone_boundary_cm-1": {"q = (0, 0, 1/2)": [15, 27, 30, 32, 42, 47, 61, 69, 70, 73, 77, 79, 94, 96, 105, 119, 125, 131, 142, 154, 187, 196, 199, 213, 222, 224, 227, 249, 280, 283, 287, 288, 348, 352, 427, 428, 466, 467, 863, 863, 884, 886], "q = (1/2, 0, 1/2)": [26, 28, 34, 37, 51, 53, 59, 61, 71, 74, 79, 83, 90, 92, 105, 113, 127, 132, 156, 158, 190, 193, 196, 208, 219, 225, 237, 248, 277, 280, 281, 284, 343, 347, 427, 427, 466, 467, 862, 870, 886, 894], "q = (1/2, 0, 0)": [30, 32, 37, 40, 42, 56, 58, 64, 71, 74, 78, 80, 88, 93, 106, 115, 132, 133, 153, 157, 189, 194, 197, 209, 217, 227, 235, 249, 275, 281, 284, 287, 342, 348, 428, 428, 466, 467, 864, 866, 888, 895], "q = (0, 1/2, 0)": [38, 38, 42, 42, 55, 55, 68, 68, 76, 76, 83, 83, 102, 102, 115, 115, 132, 132, 142, 142, 195, 195, 202, 202, 240, 240, 247, 247, 276, 276, 317, 317, 333, 333, 422, 422, 456, 456, 869, 869, 886, 886], "q = (1/2, 1/2, 1/2)": [40, 40, 47, 47, 60, 60, 66, 66, 74, 74, 86, 86, 102, 102, 116, 116, 133, 133, 150, 150, 197, 197, 200, 200, 239, 239, 250, 250, 275, 275, 315, 315, 325, 325, 422, 422, 456, 456, 871, 871, 887, 887], "q = (0, 1/2, 1/2)": [40, 40, 46, 46, 57, 57, 63, 63, 77, 77, 86, 86, 102, 102, 113, 113, 133, 133, 142, 142, 194, 194, 201, 201, 240, 240, 246, 246, 277, 277, 317, 317, 333, 333, 422, 422, 456, 456, 869, 869, 883, 883], "q = (1/2, 1/2, 0)": [40, 40, 49, 49, 57, 57, 62, 62, 80, 80, 89, 89, 102, 102, 112, 112, 136, 136, 150, 150, 196, 196, 200, 200, 240, 240, 250, 250, 275, 275, 315, 315, 325, 325, 422, 422, 456, 456, 870, 870, 889, 889]}, "dispersion_cm-1": {"(ζ, 0, 0)": {"ζ = 0": [0, 0, 0, 33, 39, 49, 58, 63, 73, 76, 81, 84, 90, 98, 102, 118, 122, 131, 148, 150, 188, 196, 202, 209, 220, 223, 225, 252, 279, 283, 285, 288, 347, 354, 427, 429, 467, 467, 859, 867, 881, 900], "ζ = 1/4*": [19, 26, 33, 35, 40, 51, 58, 62, 73, 75, 79, 82, 91, 94, 105, 116, 127, 132, 151, 152, 188, 194, 201, 208, 217, 226, 231, 251, 277, 282, 285, 287, 345, 351, 427, 428, 466, 467, 862, 867, 884, 897], "ζ = 1/2": [30, 32, 37, 40, 42, 56, 58, 64, 71, 74, 78, 80, 88, 93, 106, 115, 132, 133, 153, 157, 189, 194, 197, 209, 217, 227, 235, 249, 275, 281, 284, 287, 342, 348, 428, 428, 466, 467, 864, 866, 888, 895]}, "(0, ζ, 0)": {"ζ = 0": [0, 0, 0, 33, 44, 50, 58, 63, 75, 80, 84, 87, 96, 100, 109, 119, 131, 134, 145, 148, 190, 196, 200, 209, 220, 224, 242, 247, 272, 279, 287, 300, 347, 353, 427, 428, 466, 467, 867, 872, 887, 889], "ζ = 1/4*": [19, 22, 40, 47, 53, 55, 61, 62, 75, 79, 86, 87, 101, 103, 110, 120, 131, 134, 142, 144, 191, 196, 200, 206, 227, 232, 245, 248, 272, 277, 299, 308, 341, 345, 424, 425, 461, 462, 868, 871, 886, 887], "ζ = 1/2": [38, 38, 42, 42, 55, 55, 68, 68, 76, 76, 83, 83, 102, 102, 115, 115, 132, 132, 142, 142, 195, 195, 202, 202, 240, 240, 247, 247, 276, 276, 317, 317, 333, 333, 422, 422, 456, 456, 869, 869, 886, 886]}, "(0, 0, ζ)": {"ζ = 0": [0, 0, 0, 33, 39, 49, 58, 66, 73, 75, 81, 86, 90, 102, 103, 122, 125, 132, 148, 150, 188, 196, 200, 212, 223, 224, 225, 249, 279, 283, 287, 289, 347, 353, 427, 428, 466, 467, 859, 867, 881, 889], "ζ = 1/4*": [10, 16, 28, 30, 40, 46, 60, 67, 72, 75, 77, 83, 92, 98, 105, 121, 125, 131, 144, 153, 187, 196, 199, 212, 223, 224, 226, 249, 279, 283, 287, 288, 347, 353, 427, 428, 466, 467, 860, 866, 882, 888], "ζ = 1/2": [15, 27, 30, 32, 42, 47, 61, 69, 70, 73, 77, 79, 94, 96, 105, 119, 125, 131, 142, 154, 187, 196, 199, 213, 222, 224, 227, 249, 280, 283, 287, 288, 348, 352, 427, 428, 466, 467, 863, 863, 884, 886]}}, "density_of_states": {"bin_width_cm-1": 50, "percent_of_modes": [11, 20, 15, 8, 12, 8, 7, 0, 5, 5, 0, 0, 0, 0, 0, 0, 0, 10]}, "mean_frequency_cm-1": 251, "mean_frequency_by_element_cm-1": {"Bi": 77, "Sn": 87, "B": 643, "S": 237}, "debye_temperature_of_the_mean_frequency_K": 481, "widest_gap_cm-1": 392, "branch_groups": [{"branches": 20, "range_cm-1": [0, 158], "kinetic_energy_percent": {"S": 43, "Bi": 28, "Sn": 26}}, {"branches": 8, "range_cm-1": [186, 262], "kinetic_energy_percent": {"S": 86}}, {"branches": 4, "range_cm-1": [272, 317], "kinetic_energy_percent": {"S": 93}}, {"branches": 2, "range_cm-1": [325, 355], "kinetic_energy_percent": {"S": 96}}, {"branches": 2, "range_cm-1": [422, 429], "kinetic_energy_percent": {"B": 80, "S": 20}}, {"branches": 2, "range_cm-1": [456, 467], "kinetic_energy_percent": {"S": 92}}, {"branches": 2, "range_cm-1": [859, 872], "kinetic_energy_percent": {"B": 85, "S": 15}}, {"branches": 2, "range_cm-1": [881, 899], "kinetic_energy_percent": {"B": 84, "S": 16}}], "zero_point_energy_meV_per_atom": 46.7, "vibrational_free_energy_meV_per_atom": {"50 K": 46, "100 K": 41, "200 K": 21, "298 K": -8, "600 K": -136, "1000 K": -364}, "vibrational_entropy_J_per_K_mol_atoms": {"50 K": 5.5, "100 K": 12.9, "200 K": 24.3, "298 K": 32.4, "600 K": 48.2, "1000 K": 60.6}, "isochoric_heat_capacity_J_per_K_mol_atoms": {"50 K": 7.9, "100 K": 13.7, "200 K": 19.0, "298 K": 21.3, "600 K": 23.7, "1000 K": 24.5}, "isochoric_specific_heat_at_298_K_J_per_g_K": 0.319, "mean_on_site_force_constant_N_per_m": {"Bi": 122, "Sn": 73, "B": 313, "S": 151}, "rms_displacement_along_one_axis_at_298_K_Å": {"Bi": 0.125, "Sn": 0.14, "B": 0.117, "S": 0.131}, "rms_displacement_along_one_axis_at_0_K_Å": {"Bi": 0.039, "Sn": 0.047, "B": 0.062, "S": 0.058}, "rms_displacement_by_axis_at_298_K_Å": {"Bi": {"a": 0.123, "b": 0.131, "c": 0.116}, "Sn": {"a": 0.128, "b": 0.153, "c": 0.139}, "B": {"a": 0.12, "b": 0.108, "c": 0.123}, "S": {"a": 0.121, "b": 0.127, "c": 0.141}}}, "structure": {"cell": {"a": 5.979, "b": 6.267, "c": 9.124, "beta": 107.63}, "sites": [["Bi", "2a", 0.1919, 0, 0.355], ["Sn", "2a", 0.2301, 0.0724, 0.9426], ["B", "2a", 0.3468, 0.4963, 0.3032], ["S", "2a", 0.0651, 0.4929, 0.3398], ["S", "2a", 0.0967, 0.4801, 0.9218], ["S", "2a", 0.4931, 0.251, 0.2826], ["S", "2a", 0.5035, 0.7403, 0.2988]], "relaxed_in": "r²SCAN+rVV10", "starting_structure": "a guess, made by putting other elements into another crystal's structure, and relaxing or resizing it with learned potentials"}, "ground_state": {"method": "r²SCAN+rVV10", "program": "dft", "energy_above_hull_meV_per_atom": 0, "magnetic_order": "none"}, "notes_on_the_results": {"notes": ["For the interpolation, each force constant, apart from the dipoles' part, which is summed by Ewald's method, is shared among its pair's periodic images, with weights that fall as the seventh power of their distance, and the shares are then adjusted to meet Born and Huang's conditions of rotational invariance and zero stress. That leaves the modes at the superlattice's own wavevectors as they were calculated.", "Calculated apart, the lowest mode is 12 cm⁻¹ at q = (1/8, 0, 1/8), where the interpolation gives 11.", "The zone's boundary is listed only where a wave doubles the cell. The softest mode there has 42% of its kinetic energy on Bi, 28% on Sn and 27% on S, and moves the atoms mostly along b.", "The displacements are rough, since they rest on long waves that slide layers, chains or molecules past one another.", "The dispersion's lines are in the reciprocal axes of the conventional cell, and run from Γ up to the wave that doubles the primitive cell. A point with * is interpolated, which is least sure for the lowest branches, and can make a real mode imaginary, or an imaginary one real. At ζ = 0 the longitudinal modes have their shift for that direction."]}, "run_times": {"this_property": ["r²SCAN+rVV10 single point, 213 runs: from 9 s (14 atoms, 96 k-points) to 5.0 min (112 atoms, 15 k-points) on 16 vCPUs, summing to 2.5 h.", "r²SCAN DFPT permittivity and Born charges with their ground state (14 atoms, 60 k-points, further k-points of its own for the field's response): 46 s on 16 vCPUs (AMD EPYC).", "phonopy, phonon spectrum and thermal properties from given force constants (14 atoms): 4 s on 4 vCPUs (AMD EPYC).", "phonopy, phonon spectrum and thermal properties from given force constants (14 atoms): 25 s on 1 vCPU (Intel Xeon).", "phonopy, phonon density of states from given force constants (14 atoms): 7 s on 1 vCPU (Intel Xeon).", "phonopy, phonon dispersion from given force constants (14 atoms): 1 s on 1 vCPU (Intel Xeon).", "Together these used 40 vCPU-hours."]}}